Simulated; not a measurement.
{"formula": "Hg2OI", "space_group": "C2/c", "property": "orbital make-up of the electronic states", "method": {"name": "r²SCAN+rVV10, with Löwdin's projections of the states", "program": "our DFT code", "known_error": "In our tests on 61 crystals, our DFT code and VASP agreed within 0.05 eV on a centre and 1 point on a share nine times in ten, but another choice of orbitals often changes a share by 10 to 60% of itself, and typically moves a centre by 0.1 eV, or by 0.3 for an early metal's d and 0.7 for a metal's p."}, "notes": ["Our DFT code projects the states on free atoms' orbitals, made orthogonal by Löwdin's method, and our own script averages over energy, so counts and shares are approximate.", "A shell's centre is the mean energy of the middle 80% of its filled states, over all its element's atoms, and its marks are the means around their 10% and 90% points. Its count includes its share of the bonds, so a formally empty shell has one too.", "What a shell has below the lowest energy that is counted, as in the 2s bands of N, O and F, is left out, so its count can be short.", "Energies are from the valence-band top, and states are counted down to −12 eV, or −17 for Hg 5d. A shell may have gaps between its marks, so its centre is a mean and needn't be a level. Weight in a distant band can pull a mark far out, and the centre too.", "The shares of the highest filled and the lowest empty state are means over any states that are degenerate with them. Those within 0.3 eV can differ, since a flatter band nearby can outweigh that state.", "These states are calculated without spin–orbit coupling, which would split Hg 5d and I 5p.", "The remaining notes are on the crystal's structure and ground state.", "The gap in r²SCAN+rVV10 is typically 20 to 30% too narrow, by our tests."], "caution": "Some of these results are doubtful; see the notes after them.", "values": {"filled_shells": {"Hg 5d": {"electrons_per_atom": 9.9, "centre_eV": -5.95, "lower_mark_eV": -7.1, "upper_mark_eV": -4.5}, "O 2p": {"electrons_per_atom": 5.1, "centre_eV": -3.41, "lower_mark_eV": -7.3, "upper_mark_eV": -0.9}, "I 5p": {"electrons_per_atom": 5.6, "centre_eV": -1.5, "lower_mark_eV": -4.1, "upper_mark_eV": -0.4}}, "shares_within_0.3_eV_of_the_valence_band_top_percent": {"I 5p": 64, "O 2p": 18, "Hg 5d": 10, "the rest": 8}, "shares_within_0.3_eV_of_the_conduction_band_bottom_percent": {"I 5p": 31, "O 2p": 6, "Hg 5d": 5, "the rest": 58}, "shares_of_the_highest_filled_state_percent": {"I 5p": 60, "O 2p": 20, "Hg 5d": 11, "the rest": 9}, "shares_of_the_lowest_empty_state_percent": {"I 5p": 37, "Hg 5d": 7, "O 2p": 5, "the rest": 52}}, "structure": {"cell": {"a": 17.798, "b": 6.985, "c": 6.619, "beta": 101.97}, "sites": [["Hg", "8f", 0.0735, 0.161, 0.2772], ["Hg", "8f", 0.2477, 0.0978, 0.7251], ["O", "8f", 0.1966, 0.1453, 0.3359], ["I", "8f", 0.1115, 0.3293, 0.8157]], "relaxed_in": "r²SCAN+rVV10", "starting_structure": "a measured one from the Crystallography Open Database"}, "ground_state": {"method": "r²SCAN+rVV10", "program": "our DFT code", "energy_above_hull_meV_per_atom": 0, "magnetic_order": "none"}, "notes_on_the_results": {"notes": ["The rest of the states lies in shells that aren't named, such as most elements' outer s, or in no orbital, as between the atoms. At the conduction-band bottom it is so large that the named shells are a poor description. Most metals' empty p shells aren't projected on, so their neighbours' counts and shares take in part of that weight.", "The remaining notes are on the crystal's structure and ground state.", "An estimate puts this formula's other structure higher. It rests on a stored DFT result in our DFT code's r²SCAN+D4, shifted by a fit to the scale of our DFT code's r²SCAN+rVV10. Only the shift depends on a structure that a learned potential relaxed."]}, "run_times": {"this_property": ["Our DFT code, r²SCAN+rVV10 single point with density of states (16 atoms, 4×4×4 k-mesh, 9×9×9 k-mesh for the density of states): 44 s on 16 vCPUs (AMD EPYC)."]}}